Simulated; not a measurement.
{"formula": "C6H18N2O10Te2V2", "space_group": "P2_1/c", "property": "effective masses", "method": {"name": "r²SCAN+U+rVV10 without spin–orbit coupling or phonons, as the bare bands' conductivity masses, averaged over each edge's carriers at 300 K", "program": "The DFT code and BoltzTraP2 26.3.1"}, "notes": ["The layers lie in the bc plane.", "A carrier's mass is the harmonic mean over directions.", "The distance to the next band is the least at one k-point, among the states within 0.1 eV of the edge.", "A density-of-states mass gives the effective density of states at 300 K, and can lie under the conductivity mass where a band isn't parabolic.", "Values are capped at 50 mₑ. A heavier mass is only rough, and the interpolation's noise can make it far too light.", "Coordinates of k are in the reciprocal axes of the conventional cell.", "The remaining notes are on the crystal's structure and ground state.", "In our tests on oxides, the gap in r²SCAN with a U missed measured ones by 0.5 eV on average, and was about as often too wide as too narrow."], "caution": "Some of these results are doubtful; see the notes after them.", "values": {"electron_mass_mₑ": 46, "electron_masses_by_direction_mₑ": {"along c": 31, "along b": 33, "normal to the bc plane": "over 50"}, "electron_mass_within_layers_mₑ": 32, "electron_density_of_states_mass_mₑ": 20, "effective_density_of_conduction_states_at_300_K_per_cm3": 2.2e+21, "conduction_bottom_at": "zone-boundary point k = (0, 0.5, 0)", "distance_to_the_next_conduction_band_eV": 0.0, "hole_mass_mₑ": 5.4, "hole_masses_by_direction_mₑ": {"along c": 2.2, "along b": 12, "normal to the bc plane": "over 50"}, "hole_mass_within_layers_mₑ": 3.7, "hole_density_of_states_mass_mₑ": 7.9, "effective_density_of_valence_states_at_300_K_per_cm3": 5.6e+20, "valence_top_at": "Γ", "distance_to_the_next_valence_band_eV": 0.0}, "structure": {"cell": {"a": 10.643, "b": 6.308, "c": 11.423, "beta": 104.9}, "sites": [["N", "4e", 0.1483, 0.1722, 0.006], ["H", "4e", 0.0105, 0.6857, 0.4161], ["H", "4e", 0.0196, 0.0948, 0.412], ["H", "4e", 0.0589, 0.2032, 0.819], ["H", "4e", 0.0949, 0.5359, 0.6251], ["H", "4e", 0.1769, 0.0976, 0.383], ["H", "4e", 0.1734, 0.0715, 0.629], ["H", "4e", 0.2116, 0.0606, 0.9848], ["H", "4e", 0.2674, 0.196, 0.183], ["H", "4e", 0.3113, 0.1356, 0.5741], ["V", "4e", 0.317, 0.7085, 0.3247], ["C", "4e", 0.0444, 0.0644, 0.0499], ["C", "4e", 0.0972, 0.1948, 0.3965], ["C", "4e", 0.2312, 0.1996, 0.6058], ["O", "4e", 0.1634, 0.6491, 0.302], ["O", "4e", 0.3096, 0.6831, 0.6677], ["O", "4e", 0.354, 0.5793, 0.9109], ["O", "4e", 0.3686, 0.5155, 0.4726], ["O", "4e", 0.4615, 0.545, 0.2889], ["Te", "4e", 0.461, 0.6828, 0.6085]], "relaxed_in": "r²SCAN+U+rVV10 (U = 1 eV on V)", "starting_structure": "a measured one from the Crystallography Open Database"}, "ground_state": {"method": "r²SCAN+U+rVV10", "program": "dft", "energy_above_hull_meV_per_atom": 208, "magnetic_order": "none"}, "notes_on_the_results": {"notes": ["Electrons, whose edge lies at the zone-boundary point k = (0, 0.5, 0): 30.7 mₑ along c, 33.4 along b and 440 normal to the bc plane, with a harmonic mean of 46.3. Within the layers the mass runs from 30.7 mₑ along c to 33.4 along b, with a harmonic mean of 32.0. Their density-of-states mass, with all bands and valleys, is 19.8 mₑ. Two bands meet at the edge, to within 5 meV.", "Holes, whose edge lies at Γ: 2.19 mₑ along c, 12.2 along b and 56 normal to the bc plane, with a harmonic mean of 5.39. Within the layers the mass runs from 2.19 mₑ along c to 12.2 along b, with a harmonic mean of 3.71. Their density-of-states mass, with all bands and valleys, is 7.90 mₑ. At the edge's own wavevector, the next band lies 0.21 eV lower. Among the states within 0.1 eV of the edge, that vertical distance falls to zero.", "HSE06 puts the valence top near k = (0, 0.13, 0), so the holes' masses may differ from these."], "on_the_method": {"known_error": "We have no test on bands as narrow as its electrons' and holes', whose masses depend strongly on the functional and the U, and whose real carriers often hop as small polarons."}}, "run_times": {"this_property": ["r²SCAN+U+rVV10 single point with band energies, 7 runs (80 atoms, 54 k-points): from 20 s (bands at 2 k-points) to 2.3 min (bands at 320 k-points) on 16 vCPUs (AMD EPYC), summing to 8.5 min.", "BoltzTraP2, band interpolation and Boltzmann transport (80 atoms, 12 bands, 446 irreducible k-points): 13 s on 4 vCPUs (AMD EPYC).", "Together these used 2.3 vCPU-hours."]}}